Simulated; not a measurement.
{"formula": "Mg8NiAg2", "space_group": "C2/m", "property": "electric field gradients and quadrupole couplings", "method": {"name": "r²SCAN", "program": "our DFT code", "known_error": "In our tests on 74 crystals, 83 quadrupole couplings of various elements lay typically 10% from the measured ones, and within 25% four times in five, though small ones can be far off."}, "notes": ["The gradients are for atoms at rest. Vzz is the tensor's principal value of largest size. A coupling is the size of eQVzz/h, for the isotope's tabulated quadrupole moment Q (Stone, IAEA, INDC(NDS)-0833, 2021). A site's number counts its element's sites in the structure's order.", "The gradient at Ni is less sure than the known error says. In our repeats of gradients over 0.3 × 10²¹ V/m² that passed our other checks, our DFT code's and VASP's sizes differed by over a quarter at 17 of 48 sites of Ni and 12 of 44 of Ir, against 4% of all others."], "caution": "Some of these results are doubtful; see the notes after them.", "values": {"sites": {"Mg1": {"Vzz_1e21_V_per_m2": 1.91, "asymmetry": 0.5, "Vzz_axis": "at 84° to its shortest bond (to Ni)", "isotope": "25Mg", "quadrupole_coupling_size_MHz": 9.17, "highest_NQR_line_MHz": 2.63}, "Mg2": {"Vzz_1e21_V_per_m2": -0.71, "asymmetry": 0.09, "Vzz_axis": "towards a neighbouring Ni", "isotope": "25Mg", "quadrupole_coupling_size_MHz": 3.42, "highest_NQR_line_MHz": 1.02}, "Mg3": {"Vzz_1e21_V_per_m2": -0.34, "asymmetry": 0.88, "Vzz_axis": "towards a neighbouring Mg", "isotope": "25Mg", "quadrupole_coupling_size_MHz": 1.66, "highest_NQR_line_MHz": 0.447}, "Mg4": {"Vzz_1e21_V_per_m2": -0.88, "asymmetry": 0.97, "isotope": "25Mg", "quadrupole_coupling_size_MHz": 4.21, "highest_NQR_line_MHz": 1.12}, "Ni": {"Vzz_1e21_V_per_m2": 1.07, "asymmetry": 0.88, "isotope": "61Ni", "quadrupole_coupling_size_MHz": 4.19, "highest_NQR_line_MHz": 2.35}, "Ag": {"Vzz_1e21_V_per_m2": 2.72, "asymmetry": 0.7}}}, "structure": {"cell": {"a": 15.163, "b": 4.673, "c": 6.488, "beta": 112.51}, "sites": [["Mg", "4i", 0.1054, 0, 0.4198], ["Mg", "4i", 0.155, 0, 0.9236], ["Mg", "4i", 0.3146, 0, 0.7554], ["Mg", "4i", 0.4823, 0, 0.2192], ["Ni", "2a", 0, 0, 0], ["Ag", "4i", 0.3176, 0, 0.3233]], "relaxed_in": "r²SCAN", "starting_structure": "a calculated one from the Alexandria database"}, "ground_state": {"method": "r²SCAN", "program": "our DFT code", "energy_above_hull_meV_per_atom": 47, "magnetic_order": "none"}, "notes_on_the_results": {"notes": ["At Ni and Ag, a coarser mesh of k-points may change the gradient by up to a quarter, or by 0.04 × 10²¹ V/m² where it is small.", "Where the asymmetry is near 1, Vzz's sign and axis say little."]}, "run_times": {"this_property": ["Our DFT code, r²SCAN single point with electric field gradients, 2 runs (11 atoms): 21 s (480 k-points) and 38 s (960 k-points) on 16 vCPUs (Intel Xeon)."]}}